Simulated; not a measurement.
{"formula": "BaFeSi4O10", "space_group": "P4/ncc", "property": "relaxed structure and formation energy", "method": {"name": "r²SCAN+U (U = 2.5 eV on Fe)", "program": "dft", "known_error": "On oxides and halides with a U in our tests, it missed measured formation enthalpies by 0.03 eV per atom and volumes by 1% on average. Its competing phases and elements may have used any of our builds. Put on one zero, their energies agreed within 0.13 meV per atom in nine of ten, but about one magnetic run in fifty ended in another state."}, "notes": ["A learned potential took the relaxation's first steps, and DFT finished it. No distortion of lower symmetry was looked for, except any that an order of spins or orbitals brings, so the crystal may be unstable against one.", "The hull is built from a list of measured and predicted phases of these elements, in the same method. Most of those were relaxed by a learned potential and then loosely by DFT, which in a few left the potential's cell as it was.", "The energies of the metals with a U, and of O₂, F₂ and Cl₂, each have a shift that is fitted to measured formation enthalpies.", "A label such as O1 counts that element's sites, in the structure's order.", "The formation energy is relative to bcc Ba, Fe's fitted energy, diamond Si and O₂'s fitted energy.", "In our tests on oxides, the gap in r²SCAN with a U missed measured ones by 0.5 eV on average, and was about as often too wide as too narrow.", "r²SCAN+U can choose the wrong magnetic order, or give one to a crystal that really has none."], "caution": "Some of these results are doubtful; see the notes after them.", "structure": {"origin_choice": 2, "cell": {"a": 7.553, "c": 16.181}, "sites": [["Ba", "4b", 0.75, 0.25, 0], ["Fe", "4c", 0.25, 0.25, 0.0926], ["Si", "16g", 0.0174, 0.0666, 0.3456], ["O", "8f", 0.529, 0.471, 0.25], ["O", "16g", 0.0035, 0.2204, 0.863], ["O", "16g", 0.0236, 0.1134, 0.0902]], "relaxed_in": "r²SCAN+U (U = 2.5 eV on Fe)", "before_relaxation": {"source": "a measured one from the Crystallography Open Database", "space_group": "P4/ncc", "origin_choice": 2, "cell": {"a": 7.516, "c": 16.077}, "sites": [["Ba", "4b", 0.75, 0.25, 0], ["Fe", "4c", 0.25, 0.25, 0.092], ["Si", "16g", 0.0191, 0.0646, 0.3452], ["O", "8f", 0.5258, 0.4742, 0.25], ["O", "16g", 0.0025, 0.2223, 0.8623], ["O", "16g", 0.0254, 0.1085, 0.09]]}}, "values": {"formation_energy_eV_per_atom": -2.995, "energy_above_hull_meV_per_atom": 0, "band_gap_eV": 3.62, "gap_is_direct": false, "least_direct_gap_eV": 3.9, "density_g_per_cm3": 3.35, "volume_Å3_per_atom": 14.42, "magnetic_order": "ferromagnetic", "kind_of_order_is_decided_in_this_method": false, "net_moment_μB_per_formula_unit": 4.0, "dimensions_of_bonding": 3, "is_polar": false, "nearest_neighbours_Å": {"Si–O": 1.59, "Fe–O": 2.0, "Ba–O": 2.73}, "neighbours": {"Ba": "8 O (4 at 2.73 and 4 at 2.94 Å) [4 more O at 3.55 Å]", "Fe": "4 O at 2.00 Å [FeO₄ square]", "Si": "4 O at 1.59 to 1.64 Å [SiO₄ tetrahedron, angles 106 to 115°]", "O1": "2 Si at 1.61 Å (177° apart)", "O2": "2 Si at 1.63 and 1.64 Å (151° apart) and 1 Ba at 2.94 Å", "O3": "1 Si at 1.59 Å, 1 Fe at 2.00 Å (Si–O–Fe 133°) and 1 Ba at 2.73 Å"}, "shortest_distances_of_other_pairs_Å": {"Si–Si": 3.16, "Fe–Si": 3.29, "Ba–Si": 3.5}, "lowest_mixture_of_other_formulas": [{"formula": "SiO2", "space_group": "P3_221", "share_of_atoms": 0.375, "formation_energy_eV_per_atom": -3.12, "structure_is_from": "the Materials Project"}, {"formula": "BaFe2Si2O7", "space_group": "P2_1/c", "share_of_atoms": 0.375, "formation_energy_eV_per_atom": -2.684, "structure_is_from": "the Materials Project"}, {"formula": "BaSi2O5", "space_group": "Pnma", "share_of_atoms": 0.25, "formation_energy_eV_per_atom": -3.268, "structure_is_from": "the Materials Project"}], "energy_above_that_mixture_meV_per_atom": -1}, "measured": ["Measured at an unlisted temperature: a = 7.516 Å and c = 16.077 Å (Hazen and Burnham, American Mineralogist 59, 1166, 1974; COD 9000418). The relaxed volume is 1.6% larger. In the measured cell, the relaxed fractional coordinates put every atom within 0.04 Å of its measured place.", "Measured: density 3.404 g/cm³ (gillespite, calculated from cell, X-ray).", "Measured: density 3.402 g/cm³ (gillespite).", "Measured: density 3.4 g/cm³ (gillespite, X-ray density).", "Measured: volume 14.19 Å³/atom (diffraction)."], "notes_on_the_results": {"notes": ["Another state ties with parallel spins, which are shown by convention.", "The lowest orders that were compared lie within 1 meV per magnetic atom of each other, so in this method the crystal would order only below about 10 K, if at all, unless other pairs of spins couple more strongly.", "Through its 8 O, Ba shares edges with 4 Si, and corners with 4 Fe and 4 Si. Through its 4 O, Fe shares corners with 4 Ba and 4 Si. Through its 4 O, Si shares an edge with 1 Ba, and corners with 1 Ba, 1 Fe and 3 Si (Si–O–Si 151 to 177°).", "Another structure of this formula, one from the Materials Project in space group P2_12_12, lies 1 meV per atom above the crystal, which counts as a tie, and has nearly the same volume.", "The relaxed crystal is itself among the listed phases, one from the Materials Project, and the Materials Project or the COD lists a sample in its space group.", "The magnetic order is undecided, since the lowest states are too close to rank with confidence.", "The gap depends on the order: in r²SCAN+U and on the same k-points, another state, with opposed spins and no net moment, has a gap that is 0.17 eV wider.", "Occupations of the d shells' natural orbitals, out of 1 for each spin, with U = 2.5 eV on Fe: Fe, majority 1.00 × 3, 0.99, 0.97 and minority 0.91, 0.16, 0.05, 0.03 × 2.", "The electrons with a U may settle in several states, and this is the lowest that a search found in this cell.", "The band gap runs from the top of the valence bands at Γ in the minority spin to the bottom of the conduction bands at Γ in the other. The least direct gap within one spin lies at Γ."]}, "run_times": {"relaxation_and_ground_state": ["The learned potential PET-OMat, first guess at the structure, which DFT may not use (64 atoms): 10 s on 4 vCPUs (AMD EPYC).", "r²SCAN+U single point, 15 runs: from 11 s (64 atoms, 18 k-points, light settings) to 46 s (128 atoms, 8 k-points, spin-polarised, light settings) on 16 vCPUs (AMD EPYC), summing to 6.3 min.", "r²SCAN+U search for the lowest filling of the orbitals, 2 runs (64 atoms, 4 k-points, spin-polarised, light settings): 48 s to 2.2 min each on 4 vCPUs (AMD EPYC).", "r²SCAN+U relaxation (64 atoms, 18 k-points, spin-polarised, 5 steps): 39 s on 16 vCPUs (AMD EPYC).", "r²SCAN+U single point with band energies, 2 runs (64 atoms, 75 k-points, spin-polarised): 42 s (bands at 3 k-points) and 66 s (bands at 16 k-points) on 16 vCPUs (AMD EPYC).", "Together these used 2.5 vCPU-hours."]}}